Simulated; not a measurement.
{"formula": "C12H9Ag3As2N2O12", "space_group": "P-1", "property": "orbital make-up of the electronic states", "method": {"name": "r²SCAN+rVV10, with Löwdin's projections of the states", "program": "our DFT code", "known_error": "In our tests on 61 crystals, our DFT code and VASP agreed within 0.05 eV on a centre and 1 point on a share nine times in ten, but another choice of orbitals often changes a share by 10 to 60% of itself, and typically moves a centre by 0.1 eV, or by 0.3 for an early metal's d and 0.7 for a metal's p."}, "notes": ["Our DFT code projects the states on free atoms' orbitals, made orthogonal by Löwdin's method, and our own script averages over energy, so counts and shares are approximate.", "A shell's centre is the mean energy of the middle 80% of its filled states, over all its element's atoms, and its marks are the means around their 10% and 90% points. Its count includes its share of the bonds, so a formally empty shell has one too.", "Energies are from the valence-band top, and states are counted down to −12 eV, or −17 for As 4s. A shell may have gaps between its marks, so its centre is a mean and needn't be a level. Weight in a distant band can pull a mark far out, and the centre too.", "The shares of the highest filled and the lowest empty state are means over any states that are degenerate with them. Those within 0.3 eV can differ, since a flatter band nearby can outweigh that state.", "The rest of the states lies in shells that aren't named, such as most elements' outer s, or in no orbital, as between the atoms. Most metals' empty p shells aren't projected on, so their neighbours' counts and shares take in part of that weight.", "The remaining notes are on the crystal's structure and ground state.", "r²SCAN+rVV10 puts Cu's and Ag's filled d levels too high, so such a compound's gap is typically 0.6 to 1.1 eV too narrow, and can close."], "caution": "Some of these results are doubtful; see the notes after them.", "structure": {"cell": {"a": 6.477, "b": 8.326, "c": 17.148, "alpha": 78.27, "beta": 88.13, "gamma": 79.66}, "sites": [["Ag", "2i", 0.0265, 0.2231, 0.4925], ["Ag", "2i", 0.237, 0.4895, 0.5964], ["Ag", "2i", 0.3299, 0.9179, 0.4412], ["C", "2i", 0.2151, 0.3804, 0.1711], ["C", "2i", 0.2197, 0.3958, 0.2507], ["C", "2i", 0.2156, 0.5193, 0.1078], ["C", "2i", 0.2283, 0.5499, 0.2669], ["C", "2i", 0.2228, 0.6742, 0.1268], ["C", "2i", 0.231, 0.689, 0.2051], ["C", "2i", 0.262, 0.9226, 0.7361], ["C", "2i", 0.2672, 0.0793, 0.7495], ["C", "2i", 0.2792, 0.1011, 0.8279], ["C", "2i", 0.2732, 0.7858, 0.8001], ["C", "2i", 0.2858, 0.8069, 0.8772], ["C", "2i", 0.287, 0.9652, 0.8932], ["As", "2i", 0.2303, 0.8839, 0.6315], ["As", "2i", 0.2416, 0.5851, 0.3729], ["O", "2i", 0.0013, 0.6722, 0.3996], ["O", "2i", 0.0255, 0.1187, 0.3846], ["O", "2i", 0.2075, 0.2042, 0.0837], ["O", "2i", 0.2118, 0.5117, 0.0314], ["O", "2i", 0.2328, 0.0977, 0.2098], ["O", "2i", 0.2685, 0.3821, 0.7836], ["O", "2i", 0.289, 0.286, 0.9108], ["O", "2i", 0.2956, 0.9774, 0.9689], ["O", "2i", 0.298, 0.3931, 0.4381], ["O", "2i", 0.3258, 0.0257, 0.562], ["O", "2i", 0.3699, 0.6907, 0.6316], ["O", "2i", 0.4252, 0.6984, 0.3798], ["N", "2i", 0.2185, 0.2178, 0.1548], ["N", "2i", 0.2789, 0.2658, 0.8407], ["H", "2i", 0.2145, 0.2867, 0.2973], ["H", "2i", 0.2048, 0.3955, 0.0286], ["H", "2i", 0.2249, 0.7802, 0.0783], ["H", "2i", 0.2399, 0.8095, 0.2186], ["H", "2i", 0.2619, 0.1857, 0.7009], ["H", "2i", 0.2732, 0.6621, 0.7888], ["H", "2i", 0.293, 0.7029, 0.9272], ["H", "2i", 0.2977, 0.0949, 0.9702], ["H", "2i", 0.4365, 0.3344, 0.4174]], "relaxed_in": "r²SCAN+rVV10", "starting_structure": "a measured one from the Crystallography Open Database"}, "values": {"filled_shells": {"Ag 4d": {"electrons_per_atom": 9.8, "centre_eV": -2.13, "lower_mark_eV": -3.9, "upper_mark_eV": -0.8}, "C 2p": {"electrons_per_atom": 2.7, "centre_eV": -5.9, "lower_mark_eV": -10.4, "upper_mark_eV": -2.1}, "As 4s": {"electrons_per_atom": 0.6, "centre_eV": -10.25, "lower_mark_eV": -12.1, "upper_mark_eV": -6.9}, "As 4p": {"electrons_per_atom": 1.4, "centre_eV": -5.99, "lower_mark_eV": -8.6, "upper_mark_eV": -3.3}, "O 2p": {"electrons_per_atom": 4.7, "centre_eV": -4.53, "lower_mark_eV": -9.1, "upper_mark_eV": -1.8}, "N 2p": {"electrons_per_atom": 1.8, "centre_eV": -9.25, "lower_mark_eV": -9.8, "upper_mark_eV": -7.8}, "H 1s": {"electrons_per_atom": 0.5, "centre_eV": -7.19, "lower_mark_eV": -10.8, "upper_mark_eV": -4.5}}, "shares_within_0.3_eV_of_the_valence_band_top_percent": {"Ag 4d": 59, "O 2p": 34, "C 2p": 2, "As 4p": 1, "the rest": 4}, "shares_within_0.3_eV_of_the_conduction_band_bottom_percent": {"O 2p": 43, "C 2p": 27, "N 2p": 26, "the rest": 3}, "shares_of_the_highest_filled_state_percent": {"Ag 4d": 57, "O 2p": 36, "C 2p": 2, "As 4p": 1, "the rest": 3}, "shares_of_the_lowest_empty_state_percent": {"O 2p": 43, "C 2p": 27, "N 2p": 27, "the rest": 3}}, "ground_state": {"method": "r²SCAN+rVV10", "program": "our DFT code", "energy_above_hull_meV_per_atom": 417, "magnetic_order": "none"}, "notes_on_the_results": {"notes": ["What a shell has below the lowest energy that is counted, as in the 2s bands of N, O and F, is left out, so its count can be short. That limit may run through a band here, so the marks and centres of C 2p and H 1s may depend on it."]}, "run_times": {"this_property": ["Our DFT code, r²SCAN+rVV10 single point with density of states (80 atoms, 36 k-points, 252-point k-mesh for the density of states): 12 min on 16 vCPUs (AMD EPYC)."]}}